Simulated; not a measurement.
{"formula": "Co3Si4", "space_group": "C2/m", "property": "surface energy and work function", "of": {"face": "(0 1 0)", "termination": "Co3Si4, with Co3Si4 at 1.78 Å beneath it as cut"}, "method": {"name": "r²SCAN on a slab", "program": "dft", "known_error": "In our r²SCAN tests on four faces of Fe and Ni, work functions were 0.25 to 1.0 eV too low, and Fe's mean surface energy matched measurement; other magnets' are untested."}, "notes": ["The slab was started in the crystal's magnetic order, and no other was tried at the face.", "The surface stress is rough: in our test on one face of a metal, it went from 0.8 to 1.9 N/m with the mesh and the thickness.", "The moments are sizes, for each element's outermost atoms, however deep those lie. Each is within a sphere whose radius is about 0.4 of its atom's shortest bond, so a change in that bond at the face changes the value by that alone.", "The cut breaks 24.7 Co–Si (2.32 to 2.39 Å), 4.1 Co–Co (2.37 Å) and 4.1 Si–Si (2.63 Å) bonds per nm², for the two new faces together.", "The slab is bare and stoichiometric. A learned potential (PET-OMat) chose its cut and starting positions, from which r²SCAN relaxed it. A reconstruction may have been missed, and no other thickness was tried.", "The remaining notes are on the crystal's structure and ground state.", "r²SCAN puts the magnetic metals Cr, Fe and Co too low in energy beside many of their compounds, so one that has been made can seem unstable, most of all where that element is among its competing phases."], "caution": "The crystal's structure or ground state is in some doubt; see the notes after the results.", "values": {"surface_energy_J_per_m2": 1.95, "work_function_eV": 4.95, "tensile_surface_stress_averaged_over_directions_N_per_m": 1.8, "outer_atoms_move_out_from_slab_middle_A": {"Co": 0.02, "Si": {"least": -0.12, "greatest": 0.06}}, "moment_within_spheres_of_topmost_atoms_μB": {"Co": {"least": 0.78, "greatest": 1.68}}, "their_moment_within_spheres_in_the_crystal_μB": {"Co": {"least": 0.24, "greatest": 0.65}}}, "structure": {"cell": {"a": 10.835, "b": 3.564, "c": 4.62, "beta": 103.82}, "sites": [["Co", "2a", 0, 0, 0], ["Co", "4i", 0.2136, 0, 0.3327], ["Si", "4i", 0.1795, 0, 0.8272], ["Si", "4i", 0.4346, 0, 0.6771]], "relaxed_in": "r²SCAN", "starting_structure": "a guess, made by putting other elements into a known structure and scaling its cell", "slab": {"atoms": 84, "thickness_A": 10.7, "surface_cell": {"a": 9.24, "b": 10.84, "gamma": 103.8}}}, "ground_state": {"method": "r²SCAN", "program": "dft", "energy_above_hull_meV_per_atom": 235, "magnetic_order": "antiferromagnetic"}, "notes_on_the_results": {"notes": ["The remaining notes are on the crystal's structure and ground state.", "Another structure of this formula, one built by analogy with a form of Rh₃Si₄, in space group Pnma, lies 159 meV per atom below the crystal.", "DFT often gives a metal weak moments that the real one lacks, so this one's may not be real."]}, "run_times": {"this_property": ["The learned potential PET-OMat, first guess at the structure, which DFT may not use (14 atoms): 9 s on 4 vCPUs (AMD EPYC).", "The learned potential PET-OMat, screening and relaxations of candidate slabs, 4 runs (at most 96 atoms): from 52 s (1 face) to 5.5 min (15 faces) on 16 vCPUs (AMD EPYC), summing to 12 min.", "r²SCAN relaxation in a fixed cell, 5 runs (spin-polarised, cell with vacuum): from 65 s (28 atoms, 44 k-points, 6 steps) to 3.9 min (84 atoms, 16 k-points, 9 steps) on 16 vCPUs (AMD EPYC), summing to 15 min.", "r²SCAN single point, 8 runs: from 62 s (14 atoms, 1,296 k-points, spin-polarised) to 3.2 min (28 atoms, 144 k-points, spin-polarised, cell with vacuum) on 16 vCPUs (AMD EPYC), summing to 15 min.", "Together these used 11 vCPU-hours.", "These runs were for 4 cuts of its faces together."]}}